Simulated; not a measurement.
{"formula": "Al2SiO", "space_group": "I-42d", "property": "Seebeck coefficient against doping and temperature", "of": {"carriers": "holes"}, "method": {"name": "Boltzmann equation at a constant relaxation time, on r²SCAN's bands with spin–orbit coupling", "program": "The DFT code and BoltzTraP2 26.3.1", "known_error": "In our tests on six undoped semimetals at 300 K, it had the wrong sign in four, and missed the measured coefficients by 9 to 177 μV/K. In later tests with the DFT code on ScAs and WSi₂, whose bands overlap by over 1 eV, it had the right signs, and missed their small coefficients by up to 7 μV/K. Our only test on a doped crystal whose bands overlap by over 0.1 eV in r²SCAN was Cu₃SbSe₄, which is really a semiconductor, and there it missed measured coefficients by up to 340 μV/K."}, "notes": ["BoltzTraP2 interpolated the bands from 477 k-points that symmetry leaves distinct, and misses further points near the edges by about 1 meV.", "Each mass is that of one parabolic band with as many holes and the same conductivity or Seebeck coefficient. Those are of the holes alone, and count the undoped crystal's own among them.", "The values without an axis are for grains of all orientations side by side.", "While one sign of carrier conducts, the coefficient depends on how the relaxation time changes with energy, and not on its length. The second set of values has scattering in proportion to the density of states, which in doped crystals missed measurements by more, nearly always falling short, and sometimes had the wrong sign. Among undoped semimetals it had the measured sign in CoSi, NbP, NbAs, TaAs and ScAs, but on r²SCAN's bands not in Fe₂VAl.", "Doping only moves the Fermi level in the static crystal's bands, which is crude at 10²¹ per cm³. Phonon drag and polarons are left out, and whether the crystal can be so doped or so heated isn't calculated."], "caution": "Some of these results are doubtful; see the notes after them.", "values": {"net_doping_per_cm3": [1e+18, 1e+19, 1e+20, 1e+21], "seebeck_coefficient_microvolt_per_K": {"300 K": [18, 19, 22, 25], "600 K": [26, 27, 35, 48], "900 K": [27, 29, 38, 65]}, "seebeck_coefficient_with_scattering_by_density_of_states_microvolt_per_K": {"300 K": [-12, -11, -3, 8], "600 K": [-33, -32, -23, 11], "900 K": [-36, -36, -32, 3]}, "seebeck_coefficient_by_axis_microvolt_per_K": {"a": {"300 K": [23, 23, 26, 25], "600 K": [33, 34, 41, 47], "900 K": [33, 34, 44, 65]}, "c": {"300 K": [6, 7, 11, 27], "600 K": [8, 9, 18, 50], "900 K": [12, 13, 23, 68]}}, "conductivity_over_relaxation_time_1e18_per_ohm_m_s": {"300 K": [31, 31, 33, 64], "600 K": [33, 33, 35, 64], "900 K": [37, 37, 39, 64]}, "conductivity_over_relaxation_time_by_axis_1e18_per_ohm_m_s": {"a": {"300 K": [34, 34, 37, 74], "600 K": [36, 37, 39, 74], "900 K": [40, 40, 42, 73]}, "c": {"300 K": [25, 25, 26, 45], "600 K": [27, 27, 28, 46], "900 K": [30, 30, 31, 47]}}, "undoped_seebeck_coefficient_microvolt_per_K": {"300 K": 18, "600 K": 26, "900 K": 27}, "undoped_seebeck_coefficient_with_scattering_by_density_of_states_microvolt_per_K": {"300 K": -12, "600 K": -33, "900 K": -36}, "undoped_seebeck_coefficient_by_axis_microvolt_per_K": {"a": {"300 K": 23, "600 K": 33, "900 K": 33}, "c": {"300 K": 6, "600 K": 8, "900 K": 12}}, "undoped_conductivity_over_relaxation_time_1e18_per_ohm_m_s": {"300 K": 31, "600 K": 33, "900 K": 37}, "undoped_conductivity_over_relaxation_time_by_axis_1e18_per_ohm_m_s": {"a": {"300 K": 34, "600 K": 36, "900 K": 40}, "c": {"300 K": 25, "600 K": 27, "900 K": 30}}, "undoped_carriers_of_each_sign_per_cm3": {"300 K": 1.9e+20, "600 K": 2.1e+20, "900 K": 2.5e+20}, "fermi_level_below_the_valence_band_top_eV": {"300 K": [0.11, 0.11, 0.14, 0.32], "600 K": [0.1, 0.1, 0.13, 0.31], "900 K": [0.08, 0.08, 0.11, 0.3]}, "conductivity_mass_in_electron_masses": {"300 K": [0.4, 0.4, 0.41, 0.48], "600 K": [0.42, 0.42, 0.43, 0.49], "900 K": [0.45, 0.45, 0.46, 0.52]}, "seebeck_mass_in_electron_masses": {"300 K": [1.0, 1.0, 1.0, 1.1], "600 K": [1.1, 1.1, 1.1, 1.1], "900 K": [1.1, 1.1, 1.1, 1.1]}, "highest_power_factor_over_relaxation_time_1e10_W_per_m_K2_s": {"300 K": 4.1, "600 K": 15, "900 K": 28}, "doping_at_that_power_factor_per_cm3": {"300 K": 1e+21, "600 K": 1e+21, "900 K": 1e+21}, "seebeck_coefficient_at_that_power_factor_microvolt_per_K": {"300 K": 25, "600 K": 48, "900 K": 65}, "overlap_of_these_bands_eV": 0.43}, "structure": {"cell": {"a": 4.881, "c": 10.397}, "sites": [["Al", "8d", 0.3343, 0.25, 0.125], ["Si", "4a", 0, 0, 0], ["O", "4b", 0, 0, 0.5]], "relaxed_in": "r²SCAN", "starting_structure": "a guess, made by putting other elements into a known structure and scaling its cell"}, "ground_state": {"method": "r²SCAN", "program": "dft", "energy_above_hull_meV_per_atom": 430, "magnetic_order": "none"}, "notes_on_the_results": {"notes": ["The undoped crystal's own electrons and holes change the coefficient by 10 μV/K or more up to 10²⁰ per cm³ at 300 K, up to 10²¹ at 600 K and up to 10²¹ at 900 K, and the second set's often at heavier doping and lower temperature too. Those values hang on the overlap, and on giving electrons and holes the same relaxation time. r²SCAN can close a real gap. HSE06 gives these bands no gap.", "The bands have an overlap of 0.43 eV, against an overlap of 0.43 eV without spin–orbit coupling. A narrow gap or an overlap can change much with the method, and these results with it.", "Within 0.3 eV of their top, the valence bands have maxima at a point near k = (0.27, 0.27, 0) (4 valleys). Here k is in the reciprocal axes of the conventional cell. Valleys with a barrier of under 15 meV between them count as one.", "If the real crystal has a gap, even HSE06 may leave it too narrow or closed, since the structure was relaxed without one, which can move the bonds that set it.", "The undoped values hang on the overlap, and the coefficient above all on the assumption that electrons and holes have the same relaxation time. At 300, 600 and 900 K the two sets disagree even in its sign, so the bands alone don't settle it.", "The highest power factor is sought among the dopings of 10¹⁷ to 10²¹ per cm³ that give the coefficient the carriers' own sign, and leave the Fermi level within 0.5 eV of the overlap. At 300, 600 and 900 K it is still rising at one of those limits. At 300, 600 and 900 K its coefficient is under 100 μV/K in size, so the carriers' own conduction of heat would leave a poor thermoelectric.", "The remaining notes are on the crystal's structure and ground state.", "The crystal's relaxation moved far from the starting structure.", "The ground state's bands, in r²SCAN, touch or overlap only slightly, and that functional can close a real gap."]}, "run_times": {"this_property": ["r²SCAN+SOC single point with band energies, 4 runs (8 atoms, 400 k-points): from 9 s (bands at 12 k-points) to 18 s (bands at 257 k-points) on 16 vCPUs (AMD EPYC), summing to 53 s.", "BoltzTraP2, band interpolation and Boltzmann transport (8 atoms, 12 bands, 477 irreducible k-points): 36 s on 4 vCPUs (AMD EPYC).", "BoltzTraP2, band interpolation and search for valleys (8 atoms, 12 bands, 477 irreducible k-points): 28 s on 4 vCPUs (AMD EPYC).", "Together these used 18 vCPU-minutes."]}}